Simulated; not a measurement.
{"formula": "SrAl2Sb2O7", "space_group": "R32", "property": "spin–orbit splittings at the band edges", "method": {"name": "r²SCAN with spin–orbit coupling", "program": "dft", "known_error": "In our tests on 11 semiconductors with no atom heavier than tellurium, r²SCAN's split-off energies were typically 5% under the measured ones (in Carrier and Wei, arXiv:cond-mat/0403409), while its gaps are usually too narrow, and its spin splittings have had only one test against measurement (Sakano et al., arXiv:1205.3005)."}, "notes": ["The bands, and so the gap, were made self-consistent with spin–orbit coupling, with no atom moved.", "Coordinates of k are in the reciprocal axes of the conventional cell.", "The remaining notes are on the crystal's structure and ground state.", "The gap in r²SCAN is typically 20 to 30% too narrow, by our tests."], "structure": {"cell": {"a": 5.36, "c": 23.355}, "sites": [["Sr", "3a", 0, 0, 0], ["Al", "6c", 0, 0, 0.4263], ["Sb", "6c", 0, 0, 0.2214], ["O", "3b", 0, 0, 0.5], ["O", "18f", -0.0002, 0.613, 0.0672]], "relaxed_in": "r²SCAN", "starting_structure": "a calculated one, made by putting other elements into a structure from the Materials Project or the Crystallography Open Database and relaxing it with the learned potential PET-OMat"}, "values": {"r²SCAN_gap_without_the_coupling_eV": 3.73, "r²SCAN_gap_with_the_coupling_eV": 3.72, "valence_top_at": "Γ", "conduction_bottom_at": "near k = (0.34, 0.34, 0.04)", "valence_spin_splitting_meV": 0, "valence_spin_splitting_coefficient_α_eV_Å": "under 0.05", "conduction_spin_splitting_meV": 6}, "ground_state": {"method": "r²SCAN", "program": "dft", "energy_above_hull_meV_per_atom": 25, "magnetic_order": "none"}, "notes_on_the_results": {"notes": ["Without the coupling, neither edge is a threefold level that lies clear of the other bands, so no split-off energy is given.", "Spins at the valence edge: the band's two branches lie within 1 meV of each other. Near Γ they have no splitting that is linear in k, or one with a coefficient under 0.05 eV Å. The fit gives about 0.011, which is too small to be resolved here.", "Spins at the conduction edge: the band's two branches lie 6.1 meV apart. The edge is a valley away from the k-points at which time reversal makes them meet, so it has no linear coefficient."]}, "run_times": {"this_property": ["r²SCAN+SOC single point with band energies (12 atoms, 49 k-points, with a search for the band edges over many further k-points): 26 s on 16 vCPUs (AMD EPYC)."]}}